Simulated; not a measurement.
{"formula": "Sr3Ag2Br8", "space_group": "C2/m", "property": "effective masses", "method": {"name": "r²SCAN+rVV10 without spin–orbit coupling or phonons, as the bare bands' conductivity masses, averaged over each edge's carriers at 300 K", "program": "The DFT code and BoltzTraP2 26.3.1", "known_error": "In our tests against HSE06 with spin–orbit coupling, r²SCAN's mean masses were 8% off for the electrons of 12 semiconductors and 13% off for the holes of nine, which were mostly too light."}, "notes": ["A carrier's mass is the harmonic mean over directions.", "The distance to the next band is the least at one k-point, among the states within 0.1 eV of the edge.", "The remaining notes are on the crystal's structure and ground state.", "r²SCAN+rVV10 puts Cu's and Ag's filled d levels too high, so such a compound's gap is typically 1 to 2 eV too narrow, and can close."], "structure": {"cell": {"a": 13.042, "b": 9.186, "c": 7.836, "beta": 112.85}, "sites": [["Ag", "4i", 0.3796, 0, 0.9031], ["Sr", "2a", 0, 0, 0], ["Sr", "4h", 0, 0.2563, 0.5], ["Br", "4i", 0.1275, 0, 0.7444], ["Br", "4i", 0.3752, 0, 0.2424], ["Br", "8j", 0.1325, 0.2414, 0.2554]], "relaxed_in": "r²SCAN+rVV10", "starting_structure": "a calculated one from the Alexandria database"}, "values": {"electron_mass_mₑ": 0.48, "electron_masses_by_direction_mₑ": {"along b": 0.36, "at 18° from a": 0.55, "at 18° from the normal to the ab plane": 0.61}, "electron_density_of_states_mass_mₑ": 0.47, "effective_density_of_conduction_states_at_300_K_per_cm3": 8.2e+18, "conduction_bottom_at": "Γ", "distance_to_the_next_conduction_band_eV": 1.52, "hole_mass_mₑ": 2.6, "hole_masses_by_direction_mₑ": {"normal to the bc plane": 1.2, "along b": 6.8, "along c": 7.3}, "hole_density_of_states_mass_mₑ": 3.4, "effective_density_of_valence_states_at_300_K_per_cm3": 1.5e+20, "valence_top_at": "Γ", "distance_to_the_next_valence_band_eV": 0.1}, "ground_state": {"method": "r²SCAN+rVV10", "program": "dft", "energy_above_hull_meV_per_atom": 65, "magnetic_order": "none"}, "run_times": {"this_property": ["r²SCAN+rVV10 single point with band energies, 5 runs (13 atoms, 24 k-points): from 7 s (bands at 44 k-points) to 26 s (bands at 320 k-points) on 16 vCPUs (Intel Xeon), summing to 76 s.", "BoltzTraP2, band interpolation and Boltzmann transport (13 atoms, 6 bands, 408 irreducible k-points): 4 s on 4 vCPUs (AMD EPYC).", "Together these used 21 vCPU-minutes."]}}